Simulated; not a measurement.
{"formula": "U2PS", "space_group": "R-3m", "property": "plasma frequency and Fermi velocity", "method": {"name": "r²SCAN", "program": "The DFT code and BoltzTraP2 26.3.1", "known_error": "In our tests on 28 metals, its plasma frequencies missed the measured ones by 13% in the median and were mostly too high, most of all in the magnets Fe and FeSn, at 1.7 and 2.6 times the measured."}, "notes": ["BoltzTraP2 interpolated the bands from 1794 irreducible k-points. The sums over the Fermi surface are at 300 K, without spin–orbit coupling. The plasma frequency is Drude's, unscreened. All electrons are taken to have one mean free path λ, which isn't calculated. Correlations that make electrons heavier are left out.", "In reality an actinide's 5f bands are much changed by spin–orbit coupling and by correlation, which are left out, so these figures are only a rough guide wherever those bands reach the Fermi level.", "These are the figures of the magnetic order that is given, and can change much with that order.", "The remaining notes are on the crystal's structure and ground state.", "A partly filled 5f shell has several states in r²SCAN, and a calculation can end in one that is up to 0.1 eV per atom above the lowest, with another gap and another ranking of the magnetic orders. In our tests, r²SCAN's volumes for metals with moments on uranium ran from 4% too small to 7% too large.", "DFT can miss strong correlation in the 5f bands of uranium, so the real states at the Fermi level may be quite different.", "r²SCAN can give a metal moments that are too large, or that the real one lacks, and can choose the wrong order."], "caution": "The crystal's structure or ground state is in some doubt; see the notes after the results.", "values": {"plasma_frequency_eV": 4.16, "rms_fermi_velocity_1e5_m_per_s": 4.89, "resistivity_times_mean_free_path_1e-16_ohm_m2": 15.3, "lowest_plasma_frequency_eV": 3.99, "highest_plasma_frequency_eV": 4.5, "resistivity_times_mean_free_path_along_best_axis_1e-16_ohm_m2": 13.6, "resistivity_times_mean_free_path_along_worst_axis_1e-16_ohm_m2": 16.3, "spin_polarisation_of_current_percent": -55}, "structure": {"cell": {"a": 4.095, "c": 18.584}, "sites": [["U", "6c", 0, 0, 0.2503], ["P", "3a", 0, 0, 0], ["S", "3b", 0, 0, 0.5]], "relaxed_in": "r²SCAN", "starting_structure": "a calculated one from the Alexandria database"}, "ground_state": {"method": "r²SCAN", "program": "dft", "energy_above_hull_meV_per_atom": 0, "magnetic_order": "ferromagnetic"}, "notes_on_the_results": {"notes": ["The plasma frequency is 3.99 eV in the ab plane and 4.50 along c, with a root mean square of 4.16.", "The resistivity times λ is 16.3 × 10⁻¹⁶ Ω m² in the ab plane and 13.6 along c, with a harmonic mean of 15.3.", "The mean plasma frequency is 1.97 eV for the majority spin and 3.67 eV for the minority spin, which add in squares. In these sums the two spins have 0.34 and 0.28 states per eV and atom, with root-mean-square velocities of 3.13 and 6.42 × 10⁵ m/s. With one relaxation time, the current's spin polarisation is 55%, in favour of the minority spin.", "The remaining notes are on the crystal's structure and ground state.", "The ground state's moments on uranium are the spins alone, without the orbital moments that spin–orbit coupling brings. The real moments on uranium, and their order, may be quite different, and in many such metals they vanish."]}, "run_times": {"this_property": ["r²SCAN single point with band energies, 8 runs (4 atoms, 3,136 k-points, spin-polarised): from 15 s (bands at 98 k-points) to 26 s (bands at 320 k-points) on 16 vCPUs (Intel Xeon), summing to 2.9 min.", "BoltzTraP2, band interpolation and Boltzmann transport, 4 runs (4 atoms, 8 bands): from 10 s (98 irreducible k-points) to 25 s (1,794 irreducible k-points) on 4 vCPUs (AMD EPYC), summing to 58 s.", "Together these used 50 vCPU-minutes."]}}